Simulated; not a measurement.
{"formula": "Fe2VAl", "space_group": "Fm-3m", "property": "relaxed structure and formation energy", "method": {"name": "r²SCAN", "program": "dft", "known_error": "On alloys and other crystals with few anions or none in our tests, it missed measured formation enthalpies by 0.05 eV per atom and volumes by 1.5% on average."}, "notes": ["A learned potential took the relaxation's first steps, and DFT finished it. No distortion of lower symmetry was looked for, except any that an order of spins or orbitals brings, so the crystal may be unstable against one.", "The hull is built from a list of measured and predicted phases of these elements, in the same method. Most of those were relaxed by a learned potential and then loosely by DFT, which in a few left the potential's cell as it was.", "In our tests the cohesive energies of 22 transition metals missed by 0.4 eV per atom on average, and a compound carries its elements' errors in proportion.", "r²SCAN puts the magnetic metals Cr, Fe and Co too low in energy beside many of their compounds, so one that has been made can seem unstable, most of all where that element is among its competing phases. In our tests, the formation energies of CoSb, Co₂P, Zr₂Co, HfCo₂, FeGe, FeSi and Cr₃Si lay about 0.1 to 0.2 eV per atom above measured ones, but those of Pt's alloys with Cr or Fe (CrPt₃, FePt, FePt₃ and Fe₃Pt) lay about as far below.", "In an intermetallic compound, boride, carbide or silicide of a transition metal, the gap in r²SCAN can be too wide as well as too narrow."], "caution": "Some of these results are doubtful; see the notes after them.", "values": {"formation_energy_eV_per_atom": -0.264, "energy_above_hull_meV_per_atom": 0, "cohesive_energy_eV_per_atom": 4.66, "band_gap_eV": 0.17, "gap_is_direct": false, "least_direct_gap_eV": 0.44, "density_g_per_cm3": 6.96, "volume_Å3_per_atom": 11.32, "magnetic_order": "none", "dimensions_of_bonding": 3, "is_polar": false, "nearest_neighbours_Å": {"Fe–Al": 2.45, "Fe–V": 2.45}, "neighbours": {"Fe": "4 V at 2.45 Å, 4 Al at 2.45 Å and 6 Fe at 2.83 Å", "V": "8 Fe at 2.45 Å and 6 Al at 2.83 Å", "Al": "8 Fe at 2.45 Å and 6 V at 2.83 Å"}, "lowest_mixture_of_other_formulas": [{"formula": "V3Fe2Al2", "space_group": "R-3m", "share_of_atoms": 0.438, "formation_energy_eV_per_atom": -0.243, "structure_is_from": "Alexandria"}, {"formula": "Fe2Al", "space_group": "P-3m1", "share_of_atoms": 0.375, "formation_energy_eV_per_atom": -0.227, "structure_is_from": "Alexandria"}, {"formula": "VFe2", "space_group": "I4/mmm", "share_of_atoms": 0.188, "formation_energy_eV_per_atom": -0.127, "structure_is_by_analogy": true}], "energy_above_that_mixture_meV_per_atom": -49}, "structure": {"cell": {"a": 5.657}, "sites": [["Fe", "8c", 0.25, 0.25, 0.25], ["V", "4a", 0, 0, 0], ["Al", "4b", 0.5, 0.5, 0.5]], "relaxed_in": "r²SCAN", "before_relaxation": {"source": "a calculated one from the Materials Project", "space_group": "Fm-3m", "cell": {"a": 5.657}, "sites": [["Fe", "8c", 0.25, 0.25, 0.25], ["V", "4a", 0, 0, 0], ["Al", "4b", 0.5, 0.5, 0.5]]}}, "measured": ["Measurements find no magnetic order (quoted by Choudhary et al., arXiv:2205.07688, 2022).", "The measured thermal conductivity of the lattice is 26 W/(m K), with the electrons' share subtracted, at 300 K, by the laser flash method, on a polycrystal (Diack-Rasselio et al., Journal of Alloys and Compounds, 2022).", "The measured isomer shift of its Fe atoms is 0.058 mm/s, against α-iron, at room temperature, by Mössbauer spectroscopy, on a polycrystal (Lue et al., arXiv:cond-mat/0211416, 2002)."], "notes_on_the_results": {"notes": ["With a gap as narrow as this crystal's, r²SCAN can put the wrong valley lowest, as it does in Ge.", "The formation energy is relative to ferromagnetic bcc Fe, bcc V and fcc Al.", "Learned potentials relaxed some other structures of this formula and put them higher, and DFT didn't calculate them. The nearest is in space group F-43m, and is estimated to lie about 135 meV per atom higher.", "The relaxed crystal is itself among the listed phases, one from the Materials Project, and the Materials Project or the COD lists a sample in its space group.", "No lower state came from starting with parallel or opposed spins.", "The band gap is indirect, from Γ to X. The least direct gap lies at X."]}, "run_times": {"relaxation_and_ground_state": ["r²SCAN single point, 12 runs: from 1 s (4 atoms, 6×6×6 k-mesh, light settings) to 50 s (8 atoms, 864 k-points, spin-polarised) on 4 vCPUs (Intel Xeon), summing to 2.3 min.", "r²SCAN relaxation (4 atoms, 7×7×7 k-mesh, 4 steps): 3 s on 4 vCPUs (Intel Xeon).", "r²SCAN relaxation, 3 runs (8 atoms, spin-polarised): from 41 s (392 k-points, 8 steps) to 2.8 min (864 k-points, 9 steps) on 16 vCPUs (Intel Xeon), summing to 5.5 min.", "r²SCAN single point with band energies, 2 runs (4 atoms, 8×8×8 k-mesh): 2 s (bands at 12 k-points) and 3 s (bands at 97 k-points) on 4 vCPUs (Intel Xeon).", "Together these used 97 vCPU-minutes."]}}